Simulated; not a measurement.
{"material": "amorphous Zn₅₅Sn₃₀Ga₁₅ oxide", "family": "amorphous oxide semiconductors", "design": {"base": "Zn", "second": "Sn", "second_percent": 30, "third": "Ga", "third_percent": 15, "fourth": null, "fourth_percent": 0}, "nominal_atomic_percent": {"Ga": 6.32, "O": 57.89, "Sn": 12.63, "Zn": 23.16}, "method": "One cell of this glass, which learned potentials quenched from the melt and DFT then relaxed. One cell's values scatter about the glass's. Springs kept the hot anions from pairing. So fast a quench leaves more disorder than a real glass has, and the composition may really crystallise or unmix. VASP then calculated the cells in r²SCAN+rVV10 at one k-point, without spin. A cell counts as relaxed if no force is over 0.15 eV/Å. A learned potential proposes how the ions follow a strain or a field, and directions in which it slides are pinned. That can leave one cell's modulus a fifth too high. The moduli are Voigt's averages, an upper bound. Neighbours are counted within 1.32 times the cation's usual distance to its three nearest anions, and their means are over the cations. The mean bond length averages each kind of bond's median. The formation energy is from the elements' crystals and molecules, whose runs had their own cutoff and k-meshes, with no correction. The electrons' responses are plain r²SCAN's. ε∞ is from our DFT code, by perturbation theory on a 3×3×3 mesh, with the cells as VASP had relaxed them. The ions' part of κ is VASP's, with Born charges from a finite field at one k-point. The spectrum is VASP's, of independent electrons on a 3×3×3 mesh, with the empty bands raised by HSE06's shift. Tauc's line is fitted where α is 30,000 to 200,000 per cm, and no gap is given where it ends well below the cells' lowest transitions. The index is at 633 nm, from our DFT code's ε∞, with that spectrum's dispersion.", "check_against_measurements": {"summary": "Against measurements on dense films and bulk glasses of oxides and oxynitrides, this method's mean error, and its root-mean-square error in a change, were: density 1% low and 5% (45 cases); Young's modulus 18% low and 21% (29 cases); index 1% high and 3% (34 cases); dielectric constant κ 3% low and 37% (76 cases); Tauc gap 13% low and 23% (31 cases, and 1 with no value). Over amorphous materials of all sorts, they were 1% high and 2% for 50 bond lengths, and 1% high and 13% for 53 coordination numbers. No formation energy or thermal conductivity was compared. Those cases had ε∞ from VASP's finite field at one k-point, so the index and κ with our DFT code's ε∞ haven't been compared with measurements.", "properties": {"density": {"bar": "met", "least_change_taken_as_resolved": "12%"}, "Young's modulus": {"bar": "missed, with an error in a change of 21% (23% among films), against a bar of 11% and 64% for predicting no change", "least_change_taken_as_resolved": "26%"}, "refractive index": {"bar": "missed, with an error in a change of 4.1% among films, against a bar of 3.5% and 19% for predicting no change", "least_change_taken_as_resolved": "7%"}, "dielectric constant κ": {"bar": "missed, with an error in a change of 37% (45% among films), against a bar of 15% and 90% for predicting no change", "least_change_taken_as_resolved": "57%"}, "mean bond length": {"bar": "missed, with an error in a change of 2.7% among films, against a bar of 2% and 22% for predicting no change", "least_change_taken_as_resolved": "4%"}, "mean coordination number": {"bar": "missed, with an error in a change of 13% (15% among films), against a bar of 10% and 69% for predicting no change", "least_change_taken_as_resolved": "17%"}}}, "atoms_in_the_cell": {"Ga": 6, "O": 56, "Sn": 12, "Zn": 23}, "density_g_per_cm3": 5.983, "youngs_modulus_gpa": 112.235, "mean_coordination": 4.756, "mean_bond_length_angstrom": 2.011, "formation_energy_ev_per_atom": -1.721, "static_dielectric_constant": 14.387, "refractive_index": 2.085, "bulk_modulus_gpa": 104.673, "shear_modulus_gpa": 42.471, "electronic_dielectric_constant": 4.138, "hse06_gap_between_levels_at_gamma_ev": 2.386, "failures": [], "structure_from_the_learned_potential": {"cubic_cell_side_angstrom": 10.58, "positions_angstrom": {"Ga": [[9.759, 3.084, 4.486], [2.433, 6.87, 10.408], [3.827, 4.236, 1.196], [10.577, 0.523, 9.761], [7.974, 5.579, 9.257], [8.123, 2.676, 9.252]], "O": [[1.946, 8.197, 5.716], [7.782, 3.875, 0.151], [8.083, 6.016, 2.575], [9.465, 9.887, 0.061], [10.194, 7.825, 7.852], [8.844, 4.145, 5.567], [4.296, 5.366, 7.691], [7.405, 7.593, 4.9], [9.785, 2.585, 2.762], [9.615, 4.856, 8.648], [9.753, 6.578, 5.535], [0.748, 7.544, 0.411], [4.311, 0.146, 2.441], [4.526, 3.411, 10.298], [2.472, 2.952, 1.586], [1.693, 0.266, 2.717], [8.614, 2.107, 7.527], [3.122, 2.923, 6.548], [7.49, 1.87, 4.792], [4.172, 0.607, 10.36], [6.813, 1.511, 1.732], [4.493, 8.169, 3.445], [1.884, 8.31, 3.075], [4.706, 2.314, 4.399], [1.082, 3.347, 4.306], [3.082, 5.899, 1.363], [3.618, 8.391, 0.35], [4.968, 10.352, 4.983], [0.508, 5.956, 3.161], [6.276, 6.019, 10.214], [8.7, 6.922, 10.475], [7.463, 10.135, 3.661], [5.839, 1.692, 7.129], [2.38, 0.348, 5.305], [2.73, 7.804, 8.617], [6.345, 4.738, 5.48], [10.192, 1.439, 5.361], [10.451, 4.633, 0.982], [6.816, 8.837, 1.3], [3.37, 10.446, 7.608], [1.501, 10.555, 0.109], [9.781, 8.282, 2.627], [7.172, 1.132, 9.721], [1.685, 5.427, 6.832], [1.222, 2.798, 8.459], [7.547, 6.771, 7.772], [9.922, 9.22, 5.275], [3.497, 5.647, 4.736], [9.812, 2.202, 10.191], [2.046, 5.144, 9.643], [4.854, 7.729, 6.528], [7.009, 4.052, 8.29], [0.224, 0.091, 8.001], [5.278, 4.383, 2.343], [7.755, 9.84, 6.729], [5.877, 9.224, 9.048]], "Sn": [[0.404, 3.969, 9.796], [8.624, 0.188, 5.176], [8.648, 8.011, 6.577], [4.085, 1.261, 6.217], [7.207, 3.135, 6.432], [3.903, 9.443, 9.228], [5.98, 1.028, 3.523], [0.382, 7.668, 4.323], [2.824, 1.015, 1.189], [9.866, 6.479, 1.568], [3.118, 6.837, 6.792], [3.152, 9.673, 3.921]], "Zn": [[10.567, 1.893, 7.29], [6.68, 0.156, 8.082], [4.936, 8.851, 1.648], [8.055, 5.678, 4.555], [5.954, 6.146, 6.818], [1.252, 1.433, 4.165], [8.482, 2.749, 1.499], [4.904, 4.289, 4.243], [5.64, 1.895, 0.068], [7.696, 10.488, 0.664], [5.709, 8.503, 5.029], [2.791, 4.03, 8.103], [6.736, 7.886, 10.138], [3.168, 6.655, 3.114], [10.5, 5.921, 7.283], [9.953, 8.239, 9.654], [7.803, 8.278, 2.965], [0.714, 9.277, 1.54], [2.327, 4.245, 5.381], [5.305, 4.692, 9.153], [6.742, 5.181, 1.384], [0.901, 3.979, 2.477], [1.526, 9.727, 6.963]]}}, "structure_relaxed_by_dft": {"cubic_cell_side_angstrom": 10.56, "positions_angstrom": {"Ga": [[9.745, 3.095, 4.474], [2.423, 6.874, 10.39], [3.807, 4.221, 1.174], [0.006, 0.532, 9.726], [7.962, 5.558, 9.261], [8.118, 2.675, 9.233]], "O": [[1.956, 8.18, 5.691], [7.767, 3.888, 0.15], [8.064, 6.008, 2.575], [9.476, 9.876, 0.099], [10.195, 7.805, 7.832], [8.837, 4.151, 5.58], [4.28, 5.348, 7.669], [7.391, 7.584, 4.909], [9.762, 2.536, 2.762], [9.605, 4.818, 8.646], [9.736, 6.573, 5.516], [0.737, 7.535, 0.417], [4.286, 0.155, 2.445], [4.499, 3.392, 10.247], [2.438, 2.94, 1.543], [1.653, 0.252, 2.675], [8.609, 2.097, 7.506], [3.083, 2.893, 6.548], [7.472, 1.876, 4.788], [4.179, 0.601, 10.338], [6.793, 1.524, 1.731], [4.51, 8.151, 3.441], [1.891, 8.283, 3.057], [4.686, 2.316, 4.394], [1.09, 3.343, 4.287], [3.06, 5.883, 1.362], [3.61, 8.38, 0.355], [4.969, 10.334, 4.976], [0.509, 5.938, 3.161], [6.25, 6.02, 10.205], [8.686, 6.918, 10.456], [7.463, 10.126, 3.645], [5.822, 1.697, 7.11], [2.372, 0.35, 5.269], [2.711, 7.787, 8.603], [6.332, 4.737, 5.47], [10.185, 1.446, 5.348], [10.414, 4.619, 0.992], [6.815, 8.818, 1.293], [3.342, 10.428, 7.588], [1.532, 10.522, 0.049], [9.757, 8.266, 2.64], [7.172, 1.125, 9.711], [1.67, 5.402, 6.824], [1.241, 2.736, 8.497], [7.54, 6.777, 7.78], [9.926, 9.218, 5.262], [3.48, 5.647, 4.737], [9.79, 2.199, 10.201], [2.046, 5.13, 9.629], [4.833, 7.723, 6.536], [6.991, 4.05, 8.273], [0.192, 0.073, 7.963], [5.253, 4.359, 2.336], [7.752, 9.83, 6.72], [5.861, 9.205, 9.013]], "Sn": [[0.42, 3.948, 9.801], [8.618, 0.198, 5.166], [8.644, 8.003, 6.568], [4.068, 1.25, 6.202], [7.192, 3.136, 6.424], [3.887, 9.429, 9.206], [5.97, 1.032, 3.523], [0.392, 7.656, 4.312], [2.813, 0.999, 1.171], [9.85, 6.472, 1.566], [3.101, 6.817, 6.783], [3.147, 9.64, 3.91]], "Zn": [[0.018, 1.894, 7.262], [6.672, 0.166, 8.069], [4.94, 8.833, 1.641], [8.029, 5.666, 4.549], [5.952, 6.148, 6.816], [1.235, 1.426, 4.122], [8.486, 2.738, 1.477], [4.883, 4.293, 4.24], [5.638, 1.893, 0.073], [7.692, 10.473, 0.688], [5.704, 8.498, 5.046], [2.794, 3.995, 8.107], [6.739, 7.881, 10.096], [3.175, 6.645, 3.104], [10.459, 5.873, 7.259], [9.949, 8.231, 9.629], [7.776, 8.25, 2.959], [0.656, 9.3, 1.526], [2.321, 4.229, 5.381], [5.289, 4.706, 9.139], [6.715, 5.176, 1.393], [0.926, 3.998, 2.471], [1.503, 9.699, 6.936]]}}, "run_times": ["r²SCAN response to a field in our DFT code, 4 runs (95 to 100 atoms): 27 to 41 s each on one H100."]}